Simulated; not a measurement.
{"formula": "Ru4Ga3Ge", "space_group": "Pmmm", "property": "optical response and colour of a metal", "method": {"name": "r²SCAN", "program": "dft", "known_error": "In our tests on 21 metals, its reflectance near 633 nm missed the measured one by 4 percentage points in the median, but by 19 to 28 in copper, TiN and AuAl₂, and in an earlier test by 38 in VN."}, "notes": ["The spectrum is that of independent particles, without local fields or spin–orbit coupling. The free electrons' damping isn't calculated, but taken as 0.1 eV. The transitions between bands are smeared by 0.1 eV, and their lifetimes, which would smooth peaks and dips, are left out.", "A reflectance is a flat surface's at normal incidence, and the colour is that of its mirror reflection in daylight. They and ε are means over polarisations. The film is free-standing and has that mean ε, and the sunlight is AM1.5G. The sphere is far smaller than the wavelength, and a value for a range is a mean over photon energy. The dip is the lowest clear local minimum from 390 to 750 nm, and its place is only rough.", "The lowest plasmon is taken as the first energy at which ε₁ rises through zero with an ε₂ under 2, or under 5 if that zero is sharp. The strongest peak of energy loss can lie far higher."], "values": {"unscreened_plasma_energy_of_free_electrons_eV": 6.74, "least_unscreened_plasma_energy_over_polarisations_eV": 6.29, "polarisation_of_plasmon_and_onset": "none, as they are those of the mean ε", "lowest_plasmon_eV": 1.78, "interband_onset_eV": null, "width_of_clear_window_above_plasmon_eV": 0.0, "reflectance_percent": {"450 nm": 48, "550 nm": 38, "633 nm": 28, "650 nm": 26}, "permittivity_at_633_nm": {"ε1": 4.3, "ε2": 6.3}, "dip_in_reflectance": {"wavelength_nm": 660, "reflectance_percent": 26}, "interband_ε2": {"0.5 eV": 37, "0.75 eV": 11, "1 eV": 5.1, "1.25 eV": 2.9, "1.5 eV": 2.5, "2 eV": 6.2, "3 eV": 12, "5 eV": 6.1}, "colour_CIELAB": {"L*": 67, "a*": -5, "b*": -12, "C*": 13}, "sunlight_absorbed_by_an_opaque_piece_percent": 38, "daylight_through_a_10_nm_film_percent": 39, "width_of_hyperbolic_range_eV": 0.0, "absorption_of_a_small_sphere_in_water_um2_per_um3": {"400 to 700 nm": 15, "700 to 1350 nm": 12}, "mean_interband_ε2_from_800_to_2500_nm": 8.5}, "structure": {"cell": {"a": 3, "b": 4.242, "c": 8.482}, "sites": [["Ru", "1a", 0, 0, 0], ["Ru", "1c", 0, 0, 0.5], ["Ru", "2r", 0, 0.5, 0.258], ["Ga", "1f", 0.5, 0.5, 0], ["Ga", "2s", 0.5, 0, 0.2459], ["Ge", "1h", 0.5, 0.5, 0.5]], "relaxed_in": "r²SCAN", "starting_structure": "a calculated one from the Alexandria database"}, "ground_state": {"method": "r²SCAN", "program": "dft", "energy_above_hull_meV_per_atom": 2, "magnetic_order": "none"}, "notes_on_the_results": {"notes": ["The free electrons' plasma energy is 6.74 eV (6.9 along a, 7.0 along b and 6.3 along c). With the transitions between bands, the lowest plasmon lies at 1.78 eV, where the mean ε₁ rises through zero and ε₂, with the free electrons' part, is 4.7. With such a loss a zero counts only if its width is under a fifth of its energy, and this one's width is 0.33 eV. By axis, the lowest plasmons are: 1.77 eV along a, 1.79 eV along b and 1.79 eV along c.", "Up to 8 eV, the mean ε₂ of the transitions between bands has local peaks of 17 at 2.6 eV and 14 at 3.8 eV. It is already over 1 at 0.3 eV, the lowest energy that is looked at, so no onset is given. It is over 1 at the plasmon, so no clear window, in which it would stay under 1, opens there.", "Between 0.5 and 5 eV, a small sphere of it in water absorbs with its most prominent peak at 1.66 eV, where its cross-section for each volume is 43 μm² per μm³ and ε is −3.4 + 3.9i for the polarisation that absorbs most. By 5 eV that cross-section has risen further, to 61. The sphere's plasmon needs ε₁ near −3.5 and a small ε₂.", "From 4.04 eV to 4.34 eV, ε₁ is negative for one polarisation and positive for another, and that is the widest of several such stretches. But to count as hyperbolic it has to be larger in size than ε₂ in both, and no such range is 0.05 eV wide. Within that stretch it comes nearest at 4.09 eV, where ε is 0.48 + 12i along a, 0.27 + 12i along b and −0.48 + 13i along c."]}, "run_times": {"this_property": ["r²SCAN single point with independent-particle optics (8 atoms, 560 k-points, 55 empty bands): 77 min on 4 vCPUs (AMD EPYC)."]}}